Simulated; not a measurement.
{"formula": "EuCl3", "space_group": "P2_1/m", "property": "electronic permittivity and Born charges", "method": {"name": "HSE06 perturbation theory, with the ions held, on the structure from r²SCAN+rVV10, in its magnetic order", "program": "dft", "known_error": "In our tests of HSE06 on 15 magnetic insulators, beside four in which it gave no value or didn't finish, the electronic permittivity was typically 6% from the measured one, and no crystal's mean error was much over 10%, except in two compounds of Eu, whose values were 20 and 51% too high."}, "notes": ["The indices and the reflectance, at normal incidence, hold well below the gap and above the vibrations, and the polarisability is by Clausius and Mossotti's relation. A single permittivity is a mean over directions, and the single index and the reflectance follow from the mean electronic permittivity. The principal indices are listed lowest first, and the birefringence is their spread.", "Tensors have x along a and y in the plane of a and b, and a Born tensor is that of the atom at its site's listed position, with a row for each direction of the field. An element's sites are numbered in the structure's order.", "The structure's stability wasn't tested in HSE06.", "The remaining notes are on the crystal's structure and ground state.", "r²SCAN puts Eu's filled 4f levels too high, which narrows the gap of a compound of divalent Eu or closes it, and its volume can be 5% too small. It also binds trivalent Eu too weakly, by about 0.6 eV for each Eu atom beyond its usual error, in our test against measurement.", "Beside the open 4f shell of trivalent Ce, Eu or Yb, the gap in r²SCAN+rVV10 usually opens at the 4f levels, and was 4 to 8 times too narrow in our tests on five oxides.", "r²SCAN+rVV10 can choose the wrong magnetic order, or give one to a crystal that really has none."], "caution": "Some of these results are doubtful; see the notes after them.", "structure": {"cell": {"a": 7.279, "b": 4.193, "c": 7.412, "beta": 119.69}, "sites": [["Eu", "2e", 0.1658, 0.25, 0.3297], ["Cl", "2e", 0.1155, 0.25, 0.9136], ["Cl", "2e", 0.579, 0.25, 0.6988], ["Cl", "2e", 0.8055, 0.25, 0.3939]], "relaxed_in": "r²SCAN+rVV10", "starting_structure": "a calculated one from the Materials Project"}, "values": {"electronic_permittivity": 3.93, "refractive_index": 1.98, "principal_refractive_indices": [1.922, 1.984, 2.038], "birefringence": 0.116, "reflectance_below_the_gap": 0.108, "electronic_polarisability_Å3_per_formula_unit": 11.6, "electronic_permittivity_tensor": [[3.93, 0, -0.02], [0, 4.15, 0], [-0.02, 0, 3.7]], "born_charges_e": [{"site": "Eu", "mean": 3.93, "tensor": [[3.76, 0, -0.03], [0, 4.46, 0], [0.06, 0, 3.58]]}, {"site": "Cl1", "mean": -1.36, "tensor": [[-0.74, 0, 0.05], [0, -1.52, 0], [-0.04, 0, -1.82]]}, {"site": "Cl2", "mean": -1.32, "tensor": [[-1.61, 0, -0.49], [0, -1.44, 0], [-0.45, 0, -0.92]]}, {"site": "Cl3", "mean": -1.25, "tensor": [[-1.41, 0, 0.47], [0, -1.5, 0], [0.42, 0, -0.85]]}]}, "ground_state": {"method": "r²SCAN+rVV10", "program": "dft", "energy_above_hull_meV_per_atom": 31, "magnetic_order": "ferromagnetic"}, "notes_on_the_results": {"notes": ["Where the gap without exact exchange is narrow or closed, as it is here, HSE06's electronic permittivity can be far off.", "The remaining notes are on the crystal's structure and ground state.", "Its Eu has a moment of about 6 μB, which marks it as trivalent, or nearly so. The real trivalent ion has no moment in its ground state, since its orbital moment, which is left out here, cancels its spin. r²SCAN+rVV10 also puts its one empty majority-spin 4f level at or just above the Fermi level, which closes any real gap or makes it far too narrow."]}, "run_times": {"this_property": ["HSE06 single point (8 atoms, 48 k-points, spin-polarised): 46 s on 16 vCPUs (AMD EPYC).", "HSE06 DFPT permittivity and Born charges with their ground state (8 atoms, 48 k-points, further k-points of its own for the field's response, spin-polarised): 3.6 min on 32 vCPUs (AMD EPYC).", "Together these used 2.1 vCPU-hours."]}}